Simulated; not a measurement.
{"series": "Ti adatoms on monolayer h-BN, under strain", "what_changes": "the biaxial strain", "about": "These values are gathered from the members' own records, and the series may have further members that aren't given here. A pair of members is compared in the methods that have both. The methods disagree on it if two put it in opposite orders, each by more than any stated margin, and it's otherwise too close to tell if one is within that margin. Signs are counted likewise. A percentage is null where the mean size is within the margin. Agreement between methods doesn't show that they're right.", "quantities": [{"quantity": "barrier for hopping, in the easiest direction, in eV", "methods_and_checks": ["Plane-wave PAW in the DFT code. Sites and paths were searched on a learned potential that was corrected to each member's first method, and were converged in every semilocal one, while any hybrid's values are single points. A barrier for hopping is the highest saddle on the lowest route that was found from the adatom's lowest site to a copy of it, less that site's energy. On flat faces, mostly of metals, r²SCAN+rVV10's barriers have a median error of 26% against 87 measurements, which misses our mark of 20%. Only 9 of them weren't on metals."], "members": [{"member": "no strain", "r²SCAN+rVV10": 0.193, "rev-vdW-DF2": 0.194, "PBEsol": 0.28, "HSE06": 0.162}, {"member": "1.5% of biaxial tension", "note": "Its own record lists a doubt.", "r²SCAN+rVV10": 0.215, "HSE06": 0.186}, {"member": "3% of biaxial tension", "note": "Its own record lists a doubt.", "r²SCAN+rVV10": 0.252, "HSE06": 0.223}]}, {"quantity": "adsorption energy, in eV", "methods_and_checks": ["Plane-wave PAW in the DFT code. Sites and paths were searched on a learned potential that was corrected to each member's first method, and were converged in every semilocal one, while any hybrid's values are single points. An adsorption energy is from the clean slab and the free atom, and is negative where the atom binds. Against 26 measured adsorption energies of metal atoms, nearly all on metals, r²SCAN+rVV10's median error is 26% (0.53 eV; always guessing the measured median gives 15%), and it binds too strongly in 21. That misses our mark of 10%."], "members": [{"member": "no strain", "r²SCAN+rVV10": -0.829, "rev-vdW-DF2": -0.927, "PBEsol": -1.124, "HSE06+D3(BJ)": -0.669}, {"member": "1.5% of biaxial tension", "note": "Its own record lists a doubt.", "r²SCAN+rVV10": -0.904, "HSE06+D3(BJ)": -0.735}, {"member": "3% of biaxial tension", "note": "Its own record lists a doubt.", "r²SCAN+rVV10": -0.986, "HSE06+D3(BJ)": -0.807}]}]}